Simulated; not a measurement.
{"formula": "SrAg6Sn6", "space_group": "Immm", "property": "relaxed structure and formation energy", "method": {"name": "r²SCAN", "program": "dft", "known_error": "On alloys and other crystals with few anions or none in our tests, it missed measured formation enthalpies by 0.05 eV per atom and volumes by 1.5% on average. Its competing phases and elements may have used any of our builds. Put on one zero, their energies agreed within 0.13 meV per atom in nine of ten, but about one magnetic run in fifty ended in another state."}, "notes": ["A learned potential took the relaxation's first steps, and DFT finished it. No distortion of lower symmetry was looked for, except any that an order of spins or orbitals brings, so the crystal may be unstable against one.", "The values with spin–orbit coupling rest on a further run, with no atom moved. All the others leave it out.", "The hull is built from a list of measured and predicted phases of these elements, in the same method. Most of those were relaxed by a learned potential and then loosely by DFT, which in a few left the potential's cell as it was.", "In our tests the cohesive energies of 22 transition metals missed by 0.4 eV per atom on average, and a compound carries its elements' errors in proportion.", "The states at the Fermi level are averaged over about 0.1 eV.", "A label such as Ag1 counts that element's sites, in the structure's order.", "The formation energy is relative to fcc Sr (ferromagnetic in r²SCAN, unlike the real metal; the moments lower that metal by about 8 meV per Sr atom), fcc Ag and grey Sn.", "Our list of phases has no other structure of this formula, so none was compared.", "r²SCAN puts grey tin, the reference for Sn, about 0.1 eV per atom too far below white tin, the metal (against the real difference in Mehl et al., arXiv:2010.07168). So a metal's formation energy can be about 0.1 eV too high for each Sn atom, as our fit to measured intermetallics also finds, with a wide scatter. That changes its energy above the hull only where elemental Sn is a competing phase."], "structure": {"cell": {"a": 5.981, "b": 9.635, "c": 10.196}, "sites": [["Sr", "2a", 0, 0, 0], ["Ag", "4h", 0, 0.2563, 0.5], ["Ag", "8k", 0.25, 0.25, 0.25], ["Sn", "4g", 0, 0.3482, 0], ["Sn", "4i", 0, 0, 0.3416], ["Sn", "4j", 0.5, 0, 0.1731]], "relaxed_in": "r²SCAN", "before_relaxation": {"source": "a calculated one from the Alexandria database", "space_group": "Immm", "cell": {"a": 5.917, "b": 9.834, "c": 10.355}, "sites": [["Sr", "2a", 0, 0, 0], ["Ag", "4h", 0, 0.2612, 0.5], ["Ag", "8k", 0.25, 0.25, 0.25], ["Sn", "4g", 0, 0.3484, 0], ["Sn", "4i", 0, 0, 0.3433], ["Sn", "4j", 0.5, 0, 0.1758]]}}, "values": {"formation_energy_eV_per_atom": -0.075, "energy_above_hull_meV_per_atom": 71, "cohesive_energy_eV_per_atom": 3.04, "band_gap_eV": 0.0, "states_at_fermi_level_per_eV_per_atom": 0.31, "unenhanced_sommerfeld_coefficient_mJ_per_K2_per_mol_of_atoms": 0.74, "density_g_per_cm3": 8.18, "volume_Å3_per_atom": 22.6, "magnetic_order": "none", "formation_energy_with_spin_orbit_eV_per_atom": -0.072, "band_gap_with_spin_orbit_eV": 0.0, "states_at_fermi_level_with_spin_orbit_per_eV_per_atom": 0.32, "dimensions_of_bonding": 3, "is_polar": false, "nearest_neighbours_Å": {"Sn–Sn": 2.92, "Ag–Sn": 2.94, "Sr–Sn": 3.36}, "neighbours": {"Sr": "8 Sn (2 at 3.36, 4 at 3.47 and 2 at 3.48 Å) and 12 Ag (4 at 3.80 and 8 at 3.81 Å)", "Ag1": "6 Sn (2 at 2.94, 2 at 2.95 and 2 at 3.16 Å), 4 Ag at 2.96 Å and 2 Sr at 3.80 Å", "Ag2": "6 Sn (2 at 2.94, 2 at 2.98 and 2 at 3.10 Å), 4 Ag (2 at 2.96 and 2 at 2.99 Å) and 2 Sr at 3.81 Å", "Sn1": "7 Sn (1 at 2.92, 2 at 3.64 and 4 at 3.70 Å), 6 Ag (4 at 3.10 and 2 at 3.16 Å) and 1 Sr at 3.36 Å", "Sn2": "6 Ag (2 at 2.95 and 4 at 2.98 Å), 3 Sn (1 at 3.23 and 2 at 3.45 Å) and 1 Sr at 3.48 Å", "Sn3": "6 Ag at 2.94 Å, 5 Sn (2 at 3.45, 1 at 3.53 and 2 at 3.64 Å) and 2 Sr at 3.47 Å"}, "lowest_mixture_of_other_formulas": [{"formula": "SrAg2Sn2", "space_group": "I4/mmm", "share_of_atoms": 0.385, "formation_energy_eV_per_atom": -0.381, "structure_is_from": "the Materials Project"}, {"formula": "Ag", "share_of_atoms": 0.308}, {"formula": "Sn", "share_of_atoms": 0.308}], "energy_above_that_mixture_meV_per_atom": 71}, "notes_on_the_results": {"notes": ["The relaxed crystal is itself among the listed phases, one from Alexandria.", "No lower state came from starting with parallel spins."]}, "run_times": {"relaxation_and_ground_state": ["The learned potential PET-MAD, first guess at the structure, which DFT may not use (13 atoms): 12 s on 4 vCPUs (AMD EPYC).", "r²SCAN single point, 4 runs (13 atoms): from 15 s (108 k-points, light settings) to 27 s (108 k-points, spin-polarised, light settings) on 4 vCPUs (AMD EPYC), summing to 86 s.", "r²SCAN single point (13 atoms, 320 k-points): 14 s on 16 vCPUs (AMD EPYC).", "r²SCAN relaxation (13 atoms, 144 k-points, 5 steps): 15 s on 16 vCPUs (AMD EPYC).", "r²SCAN single point with band energies (13 atoms, 160 k-points, bands at 136 k-points): 23 s on 16 vCPUs (AMD EPYC).", "r²SCAN single point with density of states (13 atoms, 75 k-points, 600-point k-mesh for the density of states): 11 s on 16 vCPUs (AMD EPYC).", "r²SCAN+SOC single point with density of states (13 atoms, 75 k-points, 600-point k-mesh for the density of states): 41 s on 16 vCPUs (AMD EPYC).", "Together these used 34 vCPU-minutes."]}}